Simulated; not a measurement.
{"formula": "La2MoO6", "space_group": "P2_1/c", "property": "relaxed structure and formation energy", "method": {"name": "r²SCAN", "program": "dft", "known_error": "On oxides and halides in our tests, it missed measured formation enthalpies by 0.07 eV per atom and volumes by 1% on average. Its competing phases and elements may have used one too. Put on one zero, their energies agreed within 0.13 meV per atom in nine of ten, but about one magnetic run in fifty ended in another state."}, "notes": ["A learned potential took the relaxation's first steps, and DFT finished it. No distortion of lower symmetry was looked for, except any that an order of spins or orbitals brings, so the crystal may be unstable against one.", "The hull is built from a list of measured and predicted phases of these elements, in the same method. Most of those were relaxed by a learned potential and then loosely by DFT, which in a few left the potential's cell as it was.", "In our tests the cohesive energies of 22 transition metals missed by 0.4 eV per atom on average, and a compound carries its elements' errors in proportion.", "A label such as O1 counts that element's sites, in the structure's order.", "The formation energy is relative to double hcp La, bcc Mo and O₂ molecules.", "The gap in r²SCAN is typically 20 to 30% too narrow, by our tests."], "structure": {"cell": {"a": 5.565, "b": 6.258, "c": 9.153, "beta": 122.11}, "sites": [["La", "4e", 0.2842, 0.0862, 0.7507], ["Mo", "2a", 0, 0, 0], ["O", "4e", 0.094, 0.059, 0.2286], ["O", "4e", 0.2082, 0.7357, 0.0747], ["O", "4e", 0.3372, 0.1481, 0.0482]], "relaxed_in": "r²SCAN", "before_relaxation": {"source": "a calculated one from the Materials Project", "space_group": "P2_1/c", "cell": {"a": 5.642, "b": 6.224, "c": 9.371, "beta": 121.84}, "sites": [["La", "4e", 0.2889, 0.0832, 0.7556], ["Mo", "2a", 0, 0, 0], ["O", "4e", 0.081, 0.0671, 0.2234], ["O", "4e", 0.2203, 0.7359, 0.0833], ["O", "4e", 0.3364, 0.1544, 0.0495]]}}, "values": {"formation_energy_eV_per_atom": -3.088, "energy_above_hull_meV_per_atom": 92, "cohesive_energy_eV_per_atom": 6.48, "band_gap_eV": 2.73, "gap_is_direct": false, "least_direct_gap_eV": 2.87, "density_g_per_cm3": 5.78, "volume_Å3_per_atom": 15.0, "magnetic_order": "none", "dimensions_of_bonding": 3, "is_polar": false, "nearest_neighbours_Å": {"Mo–O": 1.9, "La–O": 2.39}, "neighbours": {"La": "8 O at 2.39 to 2.93 Å [1 more O at 3.48 Å]", "Mo": "6 O (2 at 1.90 and 4 at 1.92 Å) [MoO₆ octahedron]", "O1": "1 Mo at 1.90 Å and 2 La at 2.39 and 2.42 Å", "O2": "1 Mo at 1.92 Å and 3 La (1 at 2.47, 1 at 2.64 and 1 at 2.93 Å)", "O3": "1 Mo at 1.92 Å and 3 La (1 at 2.42, 1 at 2.61 and 1 at 2.62 Å)"}, "shortest_distances_of_other_pairs_Å": {"La–Mo": 3.26, "La–La": 3.95}, "lowest_mixture_of_other_formulas": [{"formula": "La2Mo2O9", "space_group": "P-1", "share_of_atoms": 0.578, "formation_energy_eV_per_atom": -2.894, "structure_is_by_analogy": true}, {"formula": "La6MoO12", "space_group": "R-3", "share_of_atoms": 0.422, "formation_energy_eV_per_atom": -3.437, "structure_is_from": "Alexandria"}], "energy_above_that_mixture_meV_per_atom": 35}, "measured": ["Measured on La2MoO6 (I-42m): band gap 3.65 eV (powder, absorption edge from reflection spectrum).", "Measured on La2MoO6 (I-42m): volume 14.85 Å³/atom (diffraction)."], "notes_on_the_results": {"notes": ["Through its 8 O, La shares a face with 1 Mo, edges with 4 La and 2 Mo, and corners with 6 La and 1 Mo. Through its 6 O, Mo shares faces with 2 La, edges with 4 La, and corners with 2 La.", "The crystal lies 92 meV per atom above another structure of this formula, one from the Materials Project in space group I4_1/acd. That structure has a formation energy of −3.180 eV per atom and 15.0 Å³ per atom, and is listed with 36 atoms in its primitive cell. On its own mesh of k-points, that structure's gap is 3.1 eV in r²SCAN. The Materials Project or the COD lists a sample in that space group.", "No moments survive from a start with parallel spins.", "The band gap is indirect, from a point near k = (0, 0.4, 0) to Γ. The least direct gap lies at a point near k = (0, 0.13, 0). Here k is in the reciprocal axes of the conventional cell."]}, "run_times": {"relaxation_and_ground_state": ["The learned potential PET-MAD, first guess at the structure, which DFT may not use (18 atoms): 12 s on 4 vCPUs (AMD EPYC).", "r²SCAN single point (18 atoms, 36 k-points, spin-polarised): 16 s on 4 vCPUs (AMD EPYC).", "r²SCAN single point (18 atoms, 140 k-points): 11 s on 16 vCPUs (AMD EPYC).", "r²SCAN relaxation (18 atoms, 36 k-points, 7 steps): 14 s on 16 vCPUs (AMD EPYC).", "r²SCAN single point with band energies, 2 runs (18 atoms, 36 k-points): 7 s (bands at 35 k-points) and 15 s (bands at 98 k-points) on 16 vCPUs (AMD EPYC).", "r²SCAN single point with band energies (18 atoms, 36 k-points, bands at 23 k-points): 14 s on 4 vCPUs (AMD EPYC).", "Together these used 15 vCPU-minutes."]}}